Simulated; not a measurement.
{"formula": "Ce5C2Br9", "space_group": "Pnma", "property": "magnetic ground state among collinear orders", "method": {"name": "r²SCAN+U (U = 1 eV on Ce)", "program": "dft", "known_error": "On oxides and halides of Ce and uranium we have tested it on only two measured magnets, which are too few to give its error. Its competing phases and elements may have used any of our builds. Put on one zero, their energies agreed within 0.13 meV per atom in nine of ten, but about one magnetic run in fifty ended in another state."}, "notes": ["The moments are spins alone, and a site's is that within a sphere whose radius is about 0.4 of its atom's shortest bond.", "A label such as Ce1 counts that element's sites, in the structure's order.", "In our tests on UO₂, CeO₂ and CeF₃, the gap in r²SCAN+U was about 1 to 3 eV too narrow (against the measured gaps in Chen and Kaltsoyannis, J. Phys. Chem. C 126, 11426, 2022; Lukens et al., Chemical Science, 2023; and Itoh et al., Journal of Luminescence, 2009)."], "caution": "Some of these results are doubtful; see the notes after them.", "structure": {"cell": {"a": 11.31, "b": 9.929, "c": 16.673}, "sites": [["Ce", "4c", 0.0376, 0.25, 0.0648], ["Ce", "4c", 0.069, 0.25, 0.8416], ["Ce", "4c", 0.366, 0.25, 0.1455], ["Ce", "8d", 0.1918, 0.5468, 0.4484], ["C", "4c", 0.1793, 0.25, 0.9561], ["C", "4c", 0.2553, 0.25, 0.0269], ["Br", "4c", 0.1183, 0.25, 0.4365], ["Br", "4c", 0.1341, 0.25, 0.2262], ["Br", "4c", 0.3399, 0.25, 0.7907], ["Br", "8d", 0.0688, 0.0359, 0.6085], ["Br", "8d", 0.1149, 0.5726, 0.0594], ["Br", "8d", 0.1311, 0.5508, 0.8233]], "relaxed_in": "r²SCAN+U (U = 1 eV on Ce)", "starting_structure": "a measured one from the Crystallography Open Database"}, "values": {"magnetic_order": "ferrimagnetic", "kind_of_order_is_decided_in_this_method": false, "net_moment_μB_per_formula_unit": 0.0, "site_moments_μB": {"Ce1": [0.96, -0.96], "Ce2": [0.96, -0.96], "Ce3": [0.96, -0.96], "Ce4": [0.97, -0.97]}, "list_of_orders": [{"order": "spins opposed in 1/4 of the Ce1–Ce2 pairs at 3.74 Å, 3/8 of the Ce2–Ce4 pairs at 3.82 Å, 3/8 of the Ce1–Ce4 pairs at 4.15 Å, 3/4 of the Ce4–Ce4 pairs at 5.89 Å, 3/8 of the Ce3–Ce4 pairs at 6.17 Å and 5/8 of the Ce2–Ce4 pairs at 6.26 Å", "energy_meV_per_magnetic_atom": -3.8}, {"order": "spins opposed in half of the Ce1–Ce2 pairs at 3.74 Å, 1/4 of the Ce2–Ce4 pairs at 3.82 Å, 1/4 of the Ce1–Ce4 pairs at 4.15 Å, half of the Ce4–Ce4 pairs at 5.89 Å, 1/4 of the Ce3–Ce4 pairs at 6.17 Å and 3/4 of the Ce2–Ce4 pairs at 6.26 Å", "energy_meV_per_magnetic_atom": -3.8}, {"order": "spins opposed in 3/4 of the Ce1–Ce2 pairs at 3.74 Å, 7/8 of the Ce2–Ce4 pairs at 3.82 Å, 3/8 of the Ce1–Ce4 pairs at 4.15 Å, 1/4 of the Ce4–Ce4 pairs at 5.89 Å, 5/8 of the Ce3–Ce4 pairs at 6.17 Å and 3/8 of the Ce2–Ce4 pairs at 6.26 Å", "energy_meV_per_magnetic_atom": -3.7}, {"order": "spins opposed in all of the Ce1–Ce2 pairs at 3.74 Å, all of the Ce2–Ce4 pairs at 3.82 Å, none of the Ce1–Ce4 pairs at 4.15 Å, none of the Ce4–Ce4 pairs at 5.89 Å, all of the Ce3–Ce4 pairs at 6.17 Å and all of the Ce2–Ce4 pairs at 6.26 Å", "energy_meV_per_magnetic_atom": 0}]}, "ground_state": {"method": "r²SCAN+U", "program": "dft", "energy_above_hull_meV_per_atom": 0}, "notes_on_the_results": {"notes": ["By their coarse meshes of k-points, the list's energies can be several meV off.", "Two compounds that might be among its lowest competing phases, Ce₅C₂Br₈ (structure by analogy, space group P-1, with 60 atoms in its primitive cell) and Ce₁₂C₆Br₁₇ (structure by analogy, space group C2/c, with 70 atoms in its primitive cell), went uncalculated, so the energy above the hull may be too low.", "The magnetic order is undecided, since the runs disagree on how the lowest states rank. One of them has a net moment of 2.0 μB per formula unit, and the values are for another. Its opposed Ce moments are equal, as in an antiferromagnet, and it counts as ferrimagnetic only because no symmetry relates their sites. Spins are opposed in 1/4 of the Ce1–Ce2 pairs at 3.74 Å and in 3/8 of the Ce2–Ce4 pairs at 3.82 Å. The pairs that Br bridges at over 140° are Ce–Br–Ce at 5.89 Å (148°), 3/4 opposed; Ce–Br–Ce at 6.26 Å (169°), 5/8 opposed; and Ce–Br–Ce at 6.43 Å (155°) and 6.64 Å (172°), all parallel.", "This is the lowest state found from 90 collinear starts. The list's distances and energies, per Ce, are from rougher runs with fewer k-points, on the structure relaxed from parallel spins. The order that ends lowest has 1/4 of Ce1–Ce2 at 3.74 Å, 3/8 of Ce2–Ce4 at 3.82 Å, 5/8 of Ce1–Ce4 at 4.15 Å, 3/4 of Ce4–Ce4 at 5.89 Å, 3/8 of Ce3–Ce4 at 6.17 Å and 5/8 of Ce2–Ce4 at 6.26 Å opposed. With the full k-points, and relaxed only where that promised a gain, this state lies 7.0 meV per Ce below the state that parallel spins led to. Relaxing this order promised next to no gain, so its structure is the one to which the parallel start relaxed. Some spins of a parallel start turned over by themselves, so there is no relaxed parallel state to compare with. The list leaves out further states, from −3.6 up.", "The electrons with a U may settle in several states, and the search for others didn't end, so a lower one may have been missed. The orbitals with a U have less symmetry than the starting structure, and the atoms were free to follow. The moment on Ce is the spin alone, without the orbital moment, which opposes the spin and is usually larger."]}}